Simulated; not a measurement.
{"formula": "Y2RuAu", "space_group": "Fm-3m", "property": "orbital make-up of the electronic states", "method": {"name": "r²SCAN, with Löwdin's projections of the states", "program": "our DFT code", "known_error": "In our tests on 61 crystals, our DFT code and VASP agreed within 0.05 eV on a centre and 1 point on a share nine times in ten, but another choice of orbitals often changes a share by 10 to 60% of itself, and typically moves a centre by 0.1 eV, or by 0.3 for an early metal's d and 0.7 for a metal's p."}, "notes": ["Our DFT code projects the states on free atoms' orbitals, made orthogonal by Löwdin's method, and our own script averages over energy, so counts and shares are approximate.", "A shell's centre is the mean energy of the middle 80% of its filled states, over all its element's atoms, and its marks are the means around their 10% and 90% points. Its count includes its share of the bonds, so a formally empty shell has one too.", "Energies are from the Fermi level, and states are counted down to −12 eV, or −17 for Y 4d. A shell may have gaps between its marks, so its centre is a mean and needn't be a level. Weight in a distant band can pull a mark far out, and the centre too.", "Densities of states are of both spins, and are converged to about 5%, except beside narrow peaks and in dips. Those at the Fermi level are averaged over about 0.1 eV, so beside a steep edge they take in its tail.", "The rest of the states lies in shells that aren't named, such as most elements' outer s, or in no orbital, as between the atoms. Most metals' empty p shells aren't projected on, so their neighbours' counts and shares take in part of that weight.", "The d shell of Y is wide enough to take in part of the neighbours' states, so its weight in the filled states and at the Fermi level can be too high.", "These states are calculated without spin–orbit coupling, which would split Au 5d."], "structure": {"cell": {"a": 6.975}, "sites": [["Y", "8c", 0.25, 0.25, 0.25], ["Ru", "4a", 0, 0, 0], ["Au", "4b", 0.5, 0.5, 0.5]], "relaxed_in": "r²SCAN", "starting_structure": "a calculated one from the Materials Project"}, "values": {"filled_shells": {"Y 4d": {"electrons_per_atom": 2.1, "centre_eV": -2.4, "lower_mark_eV": -5.3, "upper_mark_eV": -0.6}, "Ru 4d": {"electrons_per_atom": 7.6, "centre_eV": -1.64, "lower_mark_eV": -2.5, "upper_mark_eV": -1.0}, "Au 5d": {"electrons_per_atom": 9.5, "centre_eV": -5.27, "lower_mark_eV": -5.5, "upper_mark_eV": -4.6}}, "states_at_the_fermi_level_per_eV_per_atom": 0.53, "mean_states_per_eV_per_atom_in_ranges_from_the_fermi_level": {"−1.5 to 0 eV": 0.67, "−0.3 to 0 eV": 0.5, "0 to 0.3 eV": 0.6, "0 to 1.5 eV": 0.64}, "shares_at_the_fermi_level_percent": {"Y 4d": 43, "Ru 4d": 29, "Au 5d": 5, "the rest": 24}, "states_at_the_fermi_level_per_eV_per_atom_of_its_element": {"Y 4d": 0.45, "Ru 4d": 0.62, "Au 5d": 0.099}}, "ground_state": {"method": "r²SCAN", "program": "our DFT code", "energy_above_hull_meV_per_atom": 74, "magnetic_order": "none"}, "notes_on_the_results": {"notes": ["Within 1.5 eV of the Fermi level the density of states, per eV and atom and averaged over about 0.1 eV, is highest (3.08) at the lower end of that range. Within 1.5 eV of the Fermi level it is lowest (0.29) at −0.50 eV.", "The remaining notes are on the crystal's structure and ground state.", "The crystal lies 74 meV per atom above another structure of this formula, one from Alexandria in space group P4/mmm."]}, "run_times": {"this_property": ["Our DFT code, r²SCAN single point with density of states (4 atoms, 9×9×9 k-mesh, 16×16×16 k-mesh for the density of states): 20 s on 4 vCPUs (Intel Xeon)."]}}